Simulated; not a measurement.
{"formula": "C16H14N4O5", "space_group": "P-1", "property": "Bader charges", "method": {"name": "r²SCAN+rVV10, with Bader's analysis of the density", "program": "our DFT code", "known_error": "In our tests on over 100 crystals, our DFT code's and VASP's mean charges of an element differed by 0.01 e in the median, and by about 0.3 e at most, in perchlorates, where our DFT code's match a calculation with all the electrons."}, "notes": ["Sites are numbered by element in the order of the structure's list, and are given only where an element's atoms differ by 0.05 e or more.", "A Bader charge is not an oxidation state: in a salt it's usually smaller, and in an alloy it also counts how the atoms share the space.", "Our own script averages the atoms' charges, and gives any maximum of the density on a bond between two like atoms of a non-metal or metalloid to those atoms.", "The remaining notes are on the crystal's structure and ground state.", "In a crystal of molecules, the gap in r²SCAN+rVV10 was typically 35 to 45% narrower than by G₀W₀ in our tests."], "values": {"mean_charges_e": {"C": 0.4, "H": 0.13, "O": -0.91, "N": -0.9}, "charges_of_unlike_sites_e": {"C1": 0.01, "C2": 0.5, "C3": 0.93, "C4": 0.15, "C5": 1.24, "C6": 0.03, "C7": 0.01, "C8": -0.01, "C9": 0.27, "C10": 0.62, "C11": -0.01, "C12": 0.58, "C13": 1.6, "C14": 0.0, "C15": 0.43, "C16": -0.01, "H1": 0.08, "H2": 0.5, "H3": 0.51, "H4": 0.13, "H5": 0.09, "H6": 0.06, "H7": 0.08, "H8": 0.04, "H9": 0.05, "H10": 0.02, "H11": 0.02, "H12": 0.07, "H13": 0.03, "H14": 0.07, "O1": -1.18, "O2": -1.23, "O3": -0.48, "O4": -1.15, "O5": -0.49, "N1": -1.3, "N2": -1.34, "N3": -1.32, "N4": 0.37}, "mean_basin_volumes_Å3": {"C": 9.0, "H": 6.0, "O": 15.2, "N": 14.7}}, "structure": {"cell": {"a": 7.826, "b": 8.549, "c": 11.909, "alpha": 71.09, "beta": 84.2, "gamma": 85.39}, "sites": [["C", "2i", 0.0173, 0.0722, 0.1185], ["C", "2i", 0.0182, 0.6451, 0.0786], ["C", "2i", 0.0263, 0.2235, 0.3679], ["C", "2i", 0.1027, 0.3656, 0.3697], ["C", "2i", 0.1032, 0.5107, 0.2726], ["C", "2i", 0.144, 0.2906, 0.9543], ["C", "2i", 0.1452, 0.8632, 0.9134], ["C", "2i", 0.1613, 0.1503, 0.053], ["C", "2i", 0.1633, 0.7208, 0.0105], ["C", "2i", 0.1749, 0.3663, 0.4743], ["C", "2i", 0.2466, 0.5165, 0.4724], ["C", "2i", 0.2438, 0.6521, 0.3665], ["C", "2i", 0.312, 0.5202, 0.5832], ["C", "2i", 0.3182, 0.8147, 0.3491], ["C", "2i", 0.4244, 0.6704, 0.6902], ["C", "2i", 0.4882, 0.8398, 0.668], ["H", "2i", 0.0318, 0.9603, 0.1931], ["H", "2i", 0.1173, 0.1258, 0.5715], ["H", "2i", 0.2199, 0.2401, 0.6427], ["H", "2i", 0.2558, 0.3486, 0.9006], ["H", "2i", 0.2603, 0.921, 0.865], ["H", "2i", 0.2419, 0.8823, 0.4021], ["H", "2i", 0.2895, 0.1011, 0.0761], ["H", "2i", 0.3177, 0.8867, 0.2553], ["H", "2i", 0.3156, 0.6434, 0.7575], ["H", "2i", 0.3842, 0.9347, 0.6447], ["H", "2i", 0.4099, 0.1314, 0.4042], ["H", "2i", 0.4485, 0.7992, 0.3766], ["H", "2i", 0.4599, 0.1566, 0.2512], ["H", "2i", 0.4761, 0.4275, 0.2811], ["O", "2i", 0.025, 0.506, 0.1781], ["O", "2i", 0.3138, 0.4013, 0.6749], ["O", "2i", 0.3596, 0.5076, 0.0899], ["O", "2i", 0.3672, 0.6655, 0.5791], ["O", "2i", 0.4511, 0.7552, 0.0105], ["N", "2i", 0.0368, 0.8967, 0.6273], ["N", "2i", 0.173, 0.2303, 0.569], ["N", "2i", 0.1716, 0.6475, 0.2699], ["N", "2i", 0.3367, 0.6565, 0.0394]], "relaxed_in": "r²SCAN+rVV10", "starting_structure": "a measured one from the Crystallography Open Database"}, "ground_state": {"method": "r²SCAN+rVV10", "program": "our DFT code", "energy_above_hull_meV_per_atom": 323, "magnetic_order": "none"}, "notes_on_the_results": {"notes": ["The basins leave out 3% of the cell, where the density is under 0.001 electrons per bohr³.", "The remaining notes are on the crystal's structure and ground state.", "Its volume ends 8% smaller than in the measured structure from which it began. The calculation leaves out thermal and zero-point expansion."]}, "run_times": {"this_property": ["Our DFT code, r²SCAN+rVV10 single point with Bader charges (78 atoms, 72 k-points): 70 s on 16 vCPUs (Intel Xeon)."]}}